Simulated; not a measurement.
{"formula": "NiIn", "space_group": "P6/mmm", "property": "surface energy and work function", "of": {"face": "(0 0 0 1)", "terminations": ["Ni3In, with 2 In at 2.16 Å beneath it as cut", "2 In, with Ni3In at 2.16 Å beneath it as cut"]}, "method": {"name": "r²SCAN on a slab", "program": "dft", "known_error": "In our r²SCAN tests, work functions were 0.2 eV too low on average and up to 0.7 (37 faces of 16 crystals), and five elements' mean surface energies within 21% of measurement; compounds' are untested."}, "notes": ["The slab has no spin, so any moment that Ni would take up at the face is left out.", "The surface stress is rough: in our test on one face of a metal, it went from 0.8 to 1.9 N/m with the mesh and the thickness.", "The cut breaks 25.4 Ni–In (2.64 Å) bonds per nm², for the two new faces together.", "The slab's two sides differ, so its energy and stress are their means, and any pair of numbers is in the order of the terminations.", "The slab is bare and stoichiometric. A learned potential (PET-OMat) chose its cut and starting positions, from which r²SCAN relaxed it, with its middle held. A reconstruction may have been missed, and no other thickness was tried."], "caution": "The crystal's structure or ground state is in some doubt; see the notes after the results.", "structure": {"cell": {"a": 5.222, "c": 4.323}, "sites": [["Ni", "3f", 0.5, 0, 0], ["In", "1a", 0, 0, 0], ["In", "2d", "1/3", "2/3", 0.5]], "relaxed_in": "r²SCAN", "starting_structure": "a calculated one from the Materials Project", "slab": {"atoms": 24, "thickness_A": 17.3, "surface_cell": {"a": 5.22, "b": 5.22, "gamma": 120.0}}}, "values": {"mean_surface_energy_J_per_m2": 1.24, "work_function_eV": [4.58, 4.51], "mean_tensile_surface_stress_averaged_over_directions_N_per_m": 1.9, "outer_atoms_move_out_from_slab_middle_A": [{"Ni": -0.07, "In": 0.25}, {"In": 0.04}]}, "ground_state": {"method": "r²SCAN", "program": "dft", "energy_above_hull_meV_per_atom": 0, "magnetic_order": "none"}, "notes_on_the_results": {"notes": ["Another cut of this face gives 1.39 J/m².", "The remaining notes are on the crystal's structure and ground state.", "Learned potentials relaxed some other structures of this formula and put them higher, and DFT didn't calculate them, so one may still be lower."]}, "run_times": {"this_property": ["The learned potential PET-OMat, screening and relaxations of candidate slabs, 3 runs (at most 112 atoms): from 28 s (1 face) to 2.2 min (12 faces) on 16 vCPUs (Intel Xeon), summing to 3.3 min.", "r²SCAN relaxation in a fixed cell, 6 runs (cell with vacuum): from 53 s (24 atoms, 49 k-points, 4 steps) to 13 min (60 atoms, 21 k-points, 4 steps) on 16 vCPUs, summing to 30 min.", "r²SCAN single point, 8 runs: from 33 s (24 atoms, 121 k-points, cell with vacuum) to 3.0 min (60 atoms, 55 k-points, cell with vacuum) on 16 vCPUs, summing to 11 min.", "r²SCAN single point, 3 runs (6 atoms): from 19 s (1,815 k-points) to 1.8 min (2,541 k-points) on 4 vCPUs (Intel Xeon), summing to 3.5 min.", "Together these used 12 vCPU-hours.", "These runs were for 6 cuts of its faces together."]}}